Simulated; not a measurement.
{"formula": "CoCrO4", "space_group": "Cmcm", "property": "magnetic ordering temperature, exchange couplings and magnons", "method": {"name": "r²SCAN+U (U = 2.3 eV on Co and 1 eV on Cr) fit to collinear orders' energies, with a classical Monte Carlo", "program": "The DFT code and UppASD 6.0.2", "known_error": "On oxides and fluorides with a U it was mostly too low, and came within a quarter of the measured ordering temperature for 7 of 9 in our first test but only 1 of 11 in a second, where it gave 0.1 to 2 times the measured one, and it was far too high for a ferromagnetic iodide."}, "notes": ["The couplings are from the energies of collinear orders, with the relaxed crystal held. 15 runs were made, in cells of up to 24 atoms. The k-meshes have 30 to 60 points.", "The Curie–Weiss temperature is much rougher than an ordering temperature, and can have the wrong sign where couplings compete.", "A coupling's neighbours are the number of such pairs that an atom of its first site has, on average.", "With the same couplings, quantum spins S would have mean-field and Curie–Weiss temperatures (S + 1)/S times as large as these classical ones.", "With a U the couplings and magnons may still be too strong. Classical spins order too low, which can hide that in the temperature.", "The remaining notes are on the crystal's structure and ground state.", "In our tests on oxides, the gap in r²SCAN with a U missed measured ones by 0.5 eV on average, and was about as often too wide as too narrow.", "r²SCAN+U can choose the wrong magnetic order, or give one to a crystal that really has none."], "caution": "Some of these results are doubtful; see the notes after them.", "structure": {"cell": {"a": 5.504, "b": 8.248, "c": 6.287}, "sites": [["Co", "4a", 0, 0, 0], ["Cr", "4c", 0, 0.3593, 0.25], ["O", "8f", 0, 0.2457, 0.042], ["O", "8g", 0.2527, 0.4756, 0.25]], "relaxed_in": "r²SCAN+U (U = 2.3 eV on Co and 1 eV on Cr)", "starting_structure": "a measured one from the Crystallography Open Database"}, "values": {"neel_temperature_K": 10, "mean_field_temperature_K": 35, "curie_weiss_temperature_K": -11, "model_keeps_the_order": true, "magnon_bandwidth_meV": 6.6, "fastest_magnon_speed_km_per_s": 2.2, "mean_spins_with_what_they_induce_μB": {"Co": 3.0}, "chief_couplings": [{"pair": "Co–Co", "distance_Å": 3.14, "neighbours": 2, "spins": "opposed", "J_meV": -3.99}, {"pair": "Co–Co", "distance_Å": 4.96, "neighbours": 4, "spins": "half opposed", "J_meV": 0.59}, {"pair": "Co–Co", "distance_Å": 5.5, "neighbours": 2, "spins": "opposed", "J_meV": -0.15}, {"pair": "Co–Co", "distance_Å": 5.87, "neighbours": 8, "spins": "half opposed", "J_meV": 0.31}, {"pair": "Co–Co", "distance_Å": 6.29, "neighbours": 2, "spins": "parallel", "J_meV": -0.07}, {"pair": "Co–Co", "distance_Å": 6.34, "neighbours": 4, "spins": "parallel", "J_meV": 0.2}]}, "measured": ["Measured on CoCrO4 (phase not stated): Néel temperature 14 K."], "ground_state": {"method": "r²SCAN+U", "program": "dft", "energy_above_hull_meV_per_atom": 0, "magnetic_order": "antiferromagnetic"}, "notes_on_the_results": {"notes": ["They are fitted to E = −Σ J e·e over pairs of unit vectors, so a positive J favours parallel spins. There are 6 couplings, out to 6.3 Å, which take in those of longer bonds. The fit misses the energies by 0.03 meV per spin, where those energies span 11 meV per spin.", "All of one atom's couplings add up to: Co +8.93 meV. In such a sum each counts as positive where it favours this order. In the model, parallel spins lie 5.9 meV per spin above this order, with the structure held.", "In the model this order is stable against every small turn, so no spiral, canting or other order lies lower.", "Its layers or chains are hardly coupled, or their couplings cancel, and a lone layer or chain of such spins never quite orders. So the Monte Carlo's figure is only an estimate: the temperature at which the order spreads across the finite sample that was simulated, or across one of its layers. Whether and where the real crystal orders would depend on its anisotropy and on quantum fluctuations, which are left out.", "The magnons are from linear spin-wave theory without anisotropy. The long waves' speed in the slowest direction couldn't be settled."]}, "run_times": {"this_property": ["r²SCAN+U single point, 15 runs (spin-polarised): from 16 s (12 atoms, 60 k-points) to 2.3 min (24 atoms, 30 k-points) on 4 vCPUs, summing to 13 min.", "UppASD, classical Heisenberg Monte Carlo temperature scan with the model's ground state and spin waves (4 spins and 44 couplings per cell, supercells of some thousands of spins): 26 s on 16 vCPUs (AMD EPYC).", "Together these used 60 vCPU-minutes."]}}